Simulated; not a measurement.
{"formula": "YInTe2", "space_group": "P3m1", "property": "orbital make-up of the electronic states", "method": {"name": "r²SCAN+rVV10, with Löwdin's projections of the states", "program": "our DFT code", "known_error": "In our tests on 61 crystals, our DFT code and VASP agreed within 0.05 eV on a centre and 1 point on a share nine times in ten, but another choice of orbitals often changes a share by 10 to 60% of itself, and typically moves a centre by 0.1 eV, or by 0.3 for an early metal's d and 0.7 for a metal's p."}, "notes": ["Our DFT code projects the states on free atoms' orbitals, made orthogonal by Löwdin's method, and our own script averages over energy, so counts and shares are approximate.", "A shell's centre is the mean energy of the middle 80% of its filled states, over all its element's atoms, and its marks are the means around their 10% and 90% points. Its count includes its share of the bonds, so a formally empty shell has one too.", "Energies are from the valence-band top, and states are counted down to −17 eV. A shell may have gaps between its marks, so its centre is a mean and needn't be a level. Weight in a distant band can pull a mark far out, and the centre too.", "The shares of the highest filled and the lowest empty state are means over any states that are degenerate with them. Those within 0.3 eV can differ, since a flatter band nearby can outweigh that state.", "The rest of the states lies in shells that aren't named, such as most elements' outer s, or in no orbital, as between the atoms. Most metals' empty p shells aren't projected on, so their neighbours' counts and shares take in part of that weight.", "The d shell of Y is wide enough to take in part of the neighbours' states, so its weight in the filled states can be too high.", "These states are calculated without spin–orbit coupling, which would split In 5p and Te 5p.", "The remaining notes are on the crystal's structure and ground state.", "Without spin–orbit coupling, a narrow gap in r²SCAN+rVV10 of a compound of Sb, Te, Hg or Tl can be too wide as well as too narrow.", "With spin–orbit coupling a gap in r²SCAN+rVV10 is usually too narrow, so it needn't be nearer the real one than the gap without."], "values": {"filled_shells": {"Y 4d": {"electrons_per_atom": 1.9, "centre_eV": null, "lower_mark_eV": null, "upper_mark_eV": -1.3}, "In 5s": {"electrons_per_atom": 1.9, "centre_eV": -4.15, "lower_mark_eV": -5.8, "upper_mark_eV": -1.1}, "In 5p": {"electrons_per_atom": 1.0, "centre_eV": null, "lower_mark_eV": null, "upper_mark_eV": -1.9}, "Te 5s": {"electrons_per_atom": 1.7, "centre_eV": -11.11, "lower_mark_eV": -11.8, "upper_mark_eV": -9.7}, "Te 5p": {"electrons_per_atom": 4.6, "centre_eV": -2.63, "lower_mark_eV": -4.5, "upper_mark_eV": -1.3}}, "shares_within_0.3_eV_of_the_valence_band_top_percent": {"Te 5p": 70, "In 5s": 20, "Y 4d": 4, "In 5p": 3, "Te 5s": 1, "the rest": 2}, "shares_within_0.3_eV_of_the_conduction_band_bottom_percent": {"In 5p": 54, "Y 4d": 25, "Te 5p": 10, "Te 5s": 4, "In 5s": 1, "the rest": 7}, "shares_of_the_highest_filled_state_percent": {"Te 5p": 72, "In 5s": 21, "In 5p": 2, "Y 4d": 2, "Te 5s": 1, "the rest": 2}, "shares_of_the_lowest_empty_state_percent": {"In 5p": 50, "Y 4d": 31, "Te 5p": 9, "Te 5s": 4, "the rest": 7}}, "structure": {"cell": {"a": 4.362, "c": 9.037}, "sites": [["Y", "1a", 0, 0, 0], ["In", "1b", "1/3", "2/3", 0.4353], ["Te", "1b", "1/3", "2/3", 0.8174], ["Te", "1c", "2/3", "1/3", 0.211]], "relaxed_in": "r²SCAN+rVV10", "starting_structure": "a calculated one from the Alexandria database"}, "ground_state": {"method": "r²SCAN+rVV10", "program": "our DFT code", "energy_above_hull_meV_per_atom": 120, "magnetic_order": "none"}, "notes_on_the_results": {"notes": ["Part of Y 4d lies far down, among the s bands, which pull its lower mark down to −9.4 eV, and can pull its centre too, which comes out at −3.01 eV, so neither is given as a value.", "Part of In 5p lies far down, among the s bands, which pull its lower mark down to −11.4 eV, and can pull its centre too, which comes out at −4.24 eV, so neither is given as a value.", "The remaining notes are on the crystal's structure and ground state.", "Another structure of this formula, one built by analogy with a form of TlYTe₂, in space group R-3m, lies 102 meV per atom below the crystal."]}, "run_times": {"this_property": ["Our DFT code, r²SCAN+rVV10 single point with density of states (4 atoms, 256 k-points, 1,350-point k-mesh for the density of states): 18 s on 16 vCPUs (Intel Xeon)."]}}